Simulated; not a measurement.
{"formula": "Ba8AgBi5", "space_group": "I-4", "property": "surface energy and band edges", "of": {"face": "(1 1 0)", "terminations": ["half a plane of Ag, with Ba at 0.81 Å beneath it as cut", "half a plane of Ag, with Ba at 0.81 Å beneath it as cut"]}, "method": {"name": "r²SCAN+rVV10 on a slab, with HSE06 for the band edges that are marked so", "program": "dft", "known_error": "In our tests on ten faces, ionisation energies were on average 0.4 eV off in HSE06 and 0.8 in r²SCAN, and up to 1.1 and 1.7 too low (MgO), and seven faces' affinities 0.3 and 0.4 eV off on average, and up to 0.9 and 1.2; the surface energy is untested."}, "notes": ["The cut leaves half of one plane on each side, and a face that ends in a whole plane can have very different values.", "The slab's two sides end in the same planes, but their atoms may lie differently, so its energy and stress are their means, and any pair of numbers has one for each.", "The slab is bare and stoichiometric. A learned potential (PET-OMat) chose its cut and starting positions, from which r²SCAN+rVV10 relaxed it, with its middle held. A reconstruction may have been missed.", "The remaining notes are on the crystal's structure and ground state.", "The ground state's two gaps alone don't show whether spin–orbit coupling has inverted the bands.", "With spin–orbit coupling a gap in r²SCAN+rVV10 is usually too narrow, unless the bands are inverted, so it needn't be nearer the real one than the gap without."], "caution": "Some of these results are doubtful; see the notes after them.", "structure": {"cell": {"a": 10.583, "c": 10.557}, "sites": [["Ba", "8g", 0.0741, 0.1823, 0.312], ["Ba", "8g", 0.0751, 0.3301, 0.9492], ["Ag", "2a", 0, 0, 0], ["Bi", "2c", 0, 0.5, 0.25], ["Bi", "8g", 0.1294, 0.2515, 0.6296]], "relaxed_in": "r²SCAN+rVV10", "starting_structure": "a calculated one from the Alexandria database", "slab": {"atoms": 84, "thickness_A": 22.4, "surface_cell": {"a": 9.16, "b": 17.51, "gamma": 99.9}}}, "values": {"mean_surface_energy_J_per_m2": 0.58, "ionisation_energy_eV": [3.41, 3.42], "electron_affinity_eV": [2.51, 2.52], "ionisation_energy_hse06_eV": [3.46, 3.47], "electron_affinity_hse06_eV": [2.33, 2.34], "mean_tensile_surface_stress_averaged_over_directions_N_per_m": -0.2, "outer_atoms_move_out_from_slab_middle_A": [{"Ag": -0.36}, {"Ag": -0.36}]}, "ground_state": {"method": "r²SCAN+rVV10", "program": "dft", "energy_above_hull_meV_per_atom": 1, "magnetic_order": "none"}, "notes_on_the_results": {"notes": ["The cut breaks 10.1 Ba–Bi (3.54 to 3.85 Å) and 5.1 Ba–Ag (3.62 to 3.90 Å) bonds per nm², besides 5.1 Ba–Ba (3.99 to 4.16 Å) contacts, for the two new faces together.", "The values leave out spin–orbit coupling, which takes the crystal's gap from 0.90 to 0.58 eV, and can move both band edges. If it inverts the bands, the real face may have states that cross the gap.", "Another cut of this face, which the learned potential puts about as low or lower, wasn't calculated to the end or failed a check.", "The remaining notes are on the crystal's structure and ground state.", "At its size, the gap in r²SCAN+rVV10 is typically 20 to 40% too narrow, by our tests, and can be under half the real one."]}, "run_times": {"this_property": ["The learned potential PET-OMat, first guess at the structure, which DFT may not use (14 atoms): 10 s on 4 vCPUs (AMD EPYC).", "The learned potential PET-OMat, screening and relaxations of candidate slabs, 4 runs (at most 128 atoms): from 70 s (1 face) to 7.3 min (12 faces) on 16 vCPUs, summing to 11 min.", "r²SCAN+rVV10 single point, 32 runs: from 16 s (28 atoms, 4 k-points, cell with vacuum) to 4.3 min (42 atoms, 36 k-points, cell with vacuum) on 16 vCPUs, summing to 45 min.", "r²SCAN+rVV10 single point, 2 runs (14 atoms, 63 k-points): 2.0 to 2.3 min each on 4 vCPUs (Intel Xeon).", "r²SCAN+rVV10 relaxation in a fixed cell, 8 runs (cell with vacuum): from 42 s (28 atoms, 9 k-points, 6 steps) to 5.4 min (84 atoms, 6 k-points, 6 steps) on 16 vCPUs, summing to 22 min.", "r²SCAN+rVV10 single point with band energies, 4 runs (cell with vacuum): from 80 s (42 atoms, 9 k-points, bands at 14 k-points) to 9.0 min (84 atoms, 6 k-points, bands at 10 k-points) on 16 vCPUs, summing to 20 min.", "r²SCAN+rVV10 single point with band energies, 2 runs (14 atoms, bands at 1 k-point): 23 s (32 k-points) and 34 s (3×3×3 k-mesh) on 4 vCPUs (Intel Xeon).", "HSE06 single point with band energies (14 atoms, 3×3×3 k-mesh, bands at 5 k-points): 34 s on 16 vCPUs (AMD EPYC).", "HSE06 single point, 4 runs (cell with vacuum): from 76 s (28 atoms, 4 k-points) to 6.8 min (56 atoms, 2 k-points) on 16 vCPUs, summing to 13 min.", "Together these used 30 vCPU-hours.", "These runs were for 9 cuts of its faces together."]}}